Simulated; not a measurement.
{"material": "Co(0001) on BaF₂(111) (fluorite structure)", "family": "metal films on oxides and halides", "design": {"metal": "Co(0001)", "substrate": "BaF2(111)"}, "interface": "Co(0001) on BaF₂(111) (fluorite structure)", "metal_structure": "hcp", "model": "A clean film on a clean face, at 0 K. It is strained to a common cell with at least six of its atoms to a layer, and never to a smaller one or a multiple of that, even where the two lattices match, so it usually meets the face at many different sites. The work of adhesion is the work to part them, or twice the metal's surface energy if that is less. The contact angle follows from it by the Young–Dupré equation.", "method": "r²SCAN+rVV10 with PAW at 450 eV, in the DFT code. The learned potential PET-MAD searched for the face's reconstruction and the film's placing, and DFT relaxed the lowest that it found, with the ceramic's lower half held and the film's outer layers rigid. There is no dipole correction. Each material's crystal and surface energy, and an insulator's band edges, were calculated once beforehand, and aren't among this design's timed runs.", "check_against_measurements": {"summary": "The work of adhesion was compared with published wetting, mostly read at second hand (Harding 1970, Ogino 1973, Li 1992, Gladkikh 2015, and others). Nearly all is of liquid drops, whose works were divided by 0.78, the median ratio of the liquids' measured tensions to the calculated surface energies. On 46 pairs, changes were 0.73 J/m² off, against 0.84 for predicting none, but changes of substrate alone were no better than predicting none, and Fe, Co and Ni on silica came out about 1 J/m² too low. So the least change is supported only for a change of metal. A single contact angle, fitted to all pairs, does better, at 0.60. Pairs that reacted in the laboratory were left out, though some are allowed here, such as Ti on MgO. The angle was not scored, and the height and the barrier are unchecked. Three pairs that were found later, on Y₂O₃ and BaTiO₃, were missed by 0.4 to 0.6 J/m², and leave those figures nearly as they are. Only 16 of the listed crystals were compared, so the rest are unchecked, as are films of Sb, Bi and compounds.", "properties": {"work of adhesion": {"bar": "missed, with an error in a change of 0.73 J/m² where at most 0.45 was allowed, and 73% of signs right where 80% were needed", "least_change_taken_as_resolved": "0.8 J/m²"}}, "failed": {"a work of adhesion's change between two substrates": "an error in a change of 0.68 J/m², against a bar of 0.45 and 0.60 for predicting no change"}}, "warnings": ["The pair was screened for reactions by a potential with no spin, which can miss this metal's."], "work_of_adhesion_J_per_m2": 0.56, "work_to_part_J_per_m2": 0.56, "work_to_part_before_sides_relax_J_per_m2": 0.75, "work_to_part_by_PET_MAD_J_per_m2": 0.53, "given_back_as_sides_relax_J_per_m2": {"film": 0.15, "ceramic": 0.05}, "contact_angle_degrees": 141, "metal_surface_energy_J_per_m2": 2.55, "ceramic_surface_energy_mean_of_both_faces_J_per_m2": 0.43, "first_layer_above_highest_ceramic_atom_angstrom": 2.29, "first_layer_to_nearest_ceramic_atom": {"Co–F": {"least_angstrom": 2.12, "mean_angstrom": 2.9, "film_atoms": 13, "film_atoms_near_the_least": 3, "near_means_within_angstrom": 0.35}, "Co–Ba": {"least_angstrom": 3.42, "mean_angstrom": 3.64, "film_atoms": 13, "film_atoms_near_the_least": 9, "near_means_within_angstrom": 0.35}}, "in_the_top_angstrom_of_a_cell_of_the_bare_face": "1 F and 1 Ba", "area_angstrom2": 65.8, "film_principal_strains": [-0.0194, -0.0194], "angle_as_laid_between_film_shortest_in_plane_bond_and_face_shortest_repeat_degrees": 13.9, "k_mesh": [4, 4, 1], "electron_barrier_with_HSE06_edges_eV": 3.47, "ceramic_HSE06_gap_on_its_mesh_eV": 8.87, "barrier_range_over_the_middle_atoms_eV": 0.18, "barrier_definition": "The bulk's HSE06 conduction edge, lined up on the electrostatic potential at the slab's middle atoms, less the slab's r²SCAN+rVV10 Fermi level. The range is the span of those atoms' line-ups. That span is between single sites of a thin, relaxed slab, and isn't the mean's error. In 173 test designs the innermost atoms alone moved the mean by at most about 0.25 eV.", "bulk_HSE06_and_r2SCAN_edges_seconds_on_16_CPUs": 5, "structure_relaxed_by_PET_MAD": {"cell_angstrom": [[4.357, 7.546, 0.0], [-8.714, 0.0, 0.0], [0.0, 0.0, 28.033]], "elements": ["F", "F", "F", "F", "Ba", "Ba", "Ba", "Ba", "F", "F", "F", "F", "F", "F", "F", "F", "Ba", "Ba", "Ba", "Ba", "F", "F", "F", "F", "F", "F", "F", "F", "Ba", "Ba", "Ba", "Ba", "F", "F", "F", "F", "Co", "Co", "Co", "Co", "Co", "Co", "Co", "Co", "Co", "Co", "Co", "Co", "Co", "Co", "Co", "Co", "Co", "Co", "Co", "Co", "Co", "Co", "Co", "Co", "Co", "Co", "Co", "Co", "Co", "Co", "Co", "Co", "Co", "Co", "Co", "Co", "Co", "Co", "Co", "Co", "Co", "Co", "Co", "Co", "Co", "Co", "Co", "Co", "Co", "Co", "Co", "Co"], "positions_angstrom": [[0.006, 2.515, 5.5], [2.184, 6.288, 5.5], [-4.351, 2.515, 5.5], [-2.173, 6.288, 5.5], [-2.176, 1.257, 6.322], [0.002, 5.03, 6.322], [-6.533, 1.257, 6.322], [-4.355, 5.03, 6.322], [-4.351, 0.0, 7.232], [-2.172, 3.774, 7.232], [-8.708, 0.0, 7.232], [-6.529, 3.774, 7.232], [-2.177, 1.259, 8.972], [0.002, 5.032, 8.972], [-6.534, 1.259, 8.972], [-4.355, 5.032, 8.972], [-4.357, 0.0, 9.886], [-2.178, 3.773, 9.886], [0.0, 0.0, 9.886], [2.178, 3.773, 9.886], [-0.001, 2.507, 10.836], [2.183, 6.293, 10.832], [-4.362, 2.532, 10.837], [-2.161, 6.295, 10.835], [0.099, 7.553, 12.598], [-2.17, 3.79, 12.603], [-4.403, 7.493, 12.598], [-6.562, 3.872, 12.6], [-0.025, 2.445, 13.487], [2.187, 6.306, 13.513], [-4.41, 2.605, 13.486], [-2.077, 6.322, 13.483], [-2.374, 1.33, 14.52], [0.074, 4.849, 14.518], [-6.526, 1.276, 13.916], [-4.202, 5.215, 14.523], [-3.154, 7.886, 16.663], [-0.822, 8.466, 16.662], [-2.491, 10.196, 16.662], [3.213, 7.306, 16.697], [1.566, 9.026, 16.468], [-0.157, 10.759, 16.72], [6.891, 12.519, 16.698], [3.903, 9.626, 16.721], [2.202, 11.365, 16.66], [0.49, 13.085, 16.467], [4.545, 11.984, 16.463], [-1.5, 6.163, 16.718], [0.855, 6.724, 16.698], [-1.818, 7.498, 18.586], [0.533, 8.098, 18.53], [-1.159, 9.82, 18.585], [-4.156, 6.893, 18.528], [2.862, 8.659, 18.574], [1.213, 10.379, 18.544], [-0.476, 12.142, 18.574], [5.214, 9.231, 18.587], [3.543, 11.004, 18.547], [1.836, 12.712, 18.54], [5.859, 11.557, 18.528], [4.209, 13.293, 18.574], [2.198, 6.335, 18.584], [-3.164, 7.882, 20.529], [-0.818, 8.463, 20.529], [-2.494, 10.204, 20.529], [3.204, 7.302, 20.529], [1.528, 9.043, 20.529], [-0.148, 10.785, 20.529], [6.89, 12.526, 20.529], [3.874, 9.624, 20.529], [2.198, 11.365, 20.529], [0.523, 13.106, 20.529], [4.544, 11.946, 20.529], [-1.488, 6.141, 20.529], [0.858, 6.721, 20.529], [-1.823, 7.495, 22.533], [0.523, 8.076, 22.533], [-1.153, 9.817, 22.533], [-4.169, 6.915, 22.533], [2.869, 8.656, 22.533], [1.193, 10.398, 22.533], [-0.483, 12.139, 22.533], [5.215, 9.237, 22.533], [3.539, 10.978, 22.533], [1.863, 12.72, 22.533], [5.885, 11.558, 22.533], [4.209, 13.3, 22.533], [2.198, 6.334, 22.533]]}, "structure_relaxed_by_DFT": {"cell_angstrom": [[4.357, 7.546, 0.0], [-8.714, 0.0, 0.0], [0.0, 0.0, 28.033]], "elements": ["F", "F", "F", "F", "Ba", "Ba", "Ba", "Ba", "F", "F", "F", "F", "F", "F", "F", "F", "Ba", "Ba", "Ba", "Ba", "F", "F", "F", "F", "F", "F", "F", "F", "Ba", "Ba", "Ba", "Ba", "F", "F", "F", "F", "Co", "Co", "Co", "Co", "Co", "Co", "Co", "Co", "Co", "Co", "Co", "Co", "Co", "Co", "Co", "Co", "Co", "Co", "Co", "Co", "Co", "Co", "Co", "Co", "Co", "Co", "Co", "Co", "Co", "Co", "Co", "Co", "Co", "Co", "Co", "Co", "Co", "Co", "Co", "Co", "Co", "Co", "Co", "Co", "Co", "Co", "Co", "Co", "Co", "Co", "Co", "Co"], "positions_angstrom": [[0.006, 2.515, 5.5], [2.184, 6.288, 5.5], [-4.351, 2.515, 5.5], [-2.173, 6.288, 5.5], [-2.176, 1.257, 6.322], [0.002, 5.03, 6.322], [-6.533, 1.257, 6.322], [-4.355, 5.03, 6.322], [-4.351, 0.0, 7.232], [-2.172, 3.774, 7.232], [-8.708, 0.0, 7.232], [-6.529, 3.774, 7.232], [-2.177, 1.259, 8.972], [0.002, 5.032, 8.972], [-6.534, 1.259, 8.972], [-4.355, 5.032, 8.972], [-4.357, 0.0, 9.886], [-2.178, 3.773, 9.886], [0.0, 0.0, 9.886], [2.178, 3.773, 9.886], [-0.001, 2.51, 10.788], [2.18, 6.291, 10.796], [-4.361, 2.523, 10.787], [-2.17, 6.292, 10.786], [0.077, 7.542, 12.545], [-2.175, 3.782, 12.54], [-4.4, 7.5, 12.545], [-6.554, 3.851, 12.546], [-0.01, 2.47, 13.404], [2.185, 6.299, 13.447], [-4.392, 2.567, 13.403], [-2.117, 6.313, 13.402], [-2.289, 1.307, 14.373], [0.036, 4.926, 14.368], [-6.53, 1.267, 13.909], [-4.26, 5.13, 14.38], [-3.171, 7.889, 16.704], [-0.814, 8.452, 16.709], [-2.48, 10.213, 16.708], [3.217, 7.292, 16.75], [1.57, 9.041, 16.428], [-0.146, 10.757, 16.768], [6.878, 12.527, 16.752], [3.903, 9.638, 16.77], [2.202, 11.364, 16.732], [0.504, 13.075, 16.432], [4.53, 11.981, 16.421], [-1.508, 6.157, 16.768], [0.866, 6.735, 16.753], [-1.811, 7.501, 18.68], [0.531, 8.097, 18.627], [-1.157, 9.825, 18.681], [-4.152, 6.904, 18.625], [2.848, 8.665, 18.638], [1.213, 10.376, 18.648], [-0.462, 12.159, 18.637], [5.218, 9.229, 18.681], [3.556, 11.008, 18.647], [1.837, 12.72, 18.648], [5.87, 11.556, 18.627], [4.22, 13.278, 18.637], [2.202, 6.337, 18.7], [-3.158, 7.885, 20.725], [-0.812, 8.466, 20.725], [-2.488, 10.207, 20.725], [3.21, 7.304, 20.725], [1.534, 9.046, 20.725], [-0.142, 10.787, 20.725], [6.896, 12.529, 20.725], [3.88, 9.626, 20.725], [2.204, 11.368, 20.725], [0.528, 13.109, 20.725], [4.55, 11.948, 20.725], [-1.482, 6.144, 20.725], [0.864, 6.724, 20.725], [-1.818, 7.498, 22.728], [0.528, 8.078, 22.728], [-1.147, 9.82, 22.728], [-4.164, 6.918, 22.728], [2.874, 8.659, 22.728], [1.199, 10.4, 22.728], [-0.477, 12.142, 22.728], [5.22, 9.239, 22.728], [3.545, 10.981, 22.728], [1.869, 12.722, 22.728], [5.891, 11.561, 22.728], [4.215, 13.303, 22.728], [2.204, 6.337, 22.728]]}, "run_times": ["search of a film's placings with PET-MAD (88 atoms): 47 s on 16 vCPUs (AMD EPYC).", "r²SCAN+rVV10 relaxation of a slab, 5 runs (36 to 88 atoms): 35 to 1,145 s each on 16 vCPUs (AMD EPYC).", "r²SCAN+rVV10 levels of a slab (88 atoms): 287 s on 16 vCPUs (AMD EPYC)."]}